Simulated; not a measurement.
{"formula": "Ca3Te2Se", "space_group": "Immm", "property": "band gap", "method": {"name": "HSE06, without phonons or spin–orbit coupling, but for the values that name the coupling", "program": "dft", "known_error": "In our tests on 150 semiconductors to which it gave 1 to 4 eV, HSE06 missed the measured gap by 0.3 eV on average, and was up to about 1 eV too narrow in ionic ones."}, "notes": ["The change that spin–orbit coupling makes to the gap is from HSE06 made self-consistent with it.", "In our tests on 16 gaps under 4 eV, HSE06 with the coupling was 0.2 eV narrower than measured on average, and it can be 1 eV narrower in an ionic crystal.", "Coordinates of k are in the reciprocal axes of the conventional cell."], "values": {"band_gap_eV": 2.32, "gap_type": "indirect", "valence_top_at": "Γ", "conduction_bottom_at": "zone-boundary point k = (0.5, 0, 0.5)", "least_direct_gap_eV": 2.95, "least_direct_gap_at": "zone-boundary point k = (0, 0, 1)", "band_gap_with_spin_orbit_eV": 2.1, "least_direct_gap_with_spin_orbit_eV": 2.8}, "structure": {"cell": {"a": 4.372, "b": 6.224, "c": 13.181}, "sites": [["Ca", "2a", 0, 0, 0], ["Ca", "4i", 0, 0, 0.345], ["Te", "4j", 0.5, 0, 0.1692], ["Se", "2d", 0.5, 0, 0.5]], "relaxed_in": "r²SCAN+rVV10", "starting_structure": "a calculated one from the Alexandria database"}, "ground_state": {"method": "r²SCAN+rVV10", "program": "dft", "energy_above_hull_meV_per_atom": 23, "band_gap_eV": 1.89, "band_gap_with_spin_orbit_eV": 1.69, "magnetic_order": "none"}, "run_times": {"this_property": ["HSE06 single point with band energies, 2 runs (6 atoms, bands at 1 k-point): 13 s (48 k-points) and 15 s (32 k-points) on 16 vCPUs (AMD EPYC).", "HSE06+SOC single point with band energies (6 atoms, 32 k-points, bands at 1 k-point): 79 s on 16 vCPUs (AMD EPYC).", "Together these used 29 vCPU-minutes."]}}